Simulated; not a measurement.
{"stack_from_the_bottom_up": "Al3Sc(111) | 7 atomic planes of Ta-terminated rock-salt TaN(111) | Al3Sc(111)", "subject": "The electrical resistance and the adhesion of a thin crystalline layer between two conductors, as at the floor of a via in a chip's wiring.", "series": ["Conductors on both sides of 7 atomic planes of Ta-terminated rock-salt TaN(111) (what changes is the conductor, and with it the match of the lattices)", "Films of Ta-terminated rock-salt TaN(111) between two crystals of Al3Sc(111) (what changes is the film's thickness)", "Liners between two crystals of Al3Sc(111) (what changes is the liner, which is one sheet, a film of about 1 nm, or a few such films)"], "method": {"structure": "Plane-wave PAW r²SCAN in our DFT code, at 0 K, with a smooth cutoff centred on 510 eV and no spin–orbit coupling. The slab has 251 atoms and 113 Å², with vacuum beyond it and a dipole correction. Its crystals share one plane lattice, at which each bulk was relaxed along the normal. Each lead's outer planes keep that bulk's spacing, and the upper ones move as one block. The rest was relaxed with 8 k-points in the plane and 0.2 eV of Gaussian smearing, without spin.", "search": "The learned potentials PET-MAD-XS and PET-MAD proposed forms, in 585 relaxations and short anneals. Those varied each crystal's translation and twin, and the number of each lead's atoms at its face (by whole formula units), which come from or go to its bulk. 2 of 2 independent searches ended within 0.01 J/m² of PET-MAD's lowest. r²SCAN relaxed 4 forms, and the lowest that kept both leads' crystals whole is given. The faces, their terminations and orientation, and the repeat were chosen, and not searched. The interfaces were kept sharp, so mixing and reaction weren't tried. A separate search, which let N move, follows the structure.", "resistance": "Landauer transmission at zero bias between two semi-infinite perfect crystals, from plane-wave PAW DFT in our DFT code, in r²SCAN, PBEsol and LAK (the meta-GGA of Lebeda, Aschebrock and Kümmel), all on one structure. The junction's potential comes from a slab of 379 atoms, with about 15 Å or more of each crystal, k-points that span 38 Å or more, a Gaussian smearing of 0.1 eV and no search for lower electronic states. Each crystal's potential comes from a bulk run of its own. The plane waves fade out smoothly around 510 eV in r²SCAN, 480 eV in PBEsol and 570 eV in LAK. The conductance per area, G, is averaged over the electrons' energies at 300 K, with the atoms at rest, and is summed over 52 inequivalent k-points in r²SCAN, on a fixed mesh of 10×10. With G₁ and G₂ the perfect crystals' ballistic conductances, the specific resistance is 1/G − (1/G₁ + 1/G₂)/2, a formula that takes the arriving electrons' directions to be randomised. 1 fΩ m² is 10⁻¹⁵ Ω m².", "adhesion": "The work of adhesion parts two materials. A bare lead is left with a perfect, pure face, for which any atoms come from or go to its bulk, and a film stays on its other side. The stack has the same layers from both ends, so only its upper side was parted. Each half keeps the stack's plane lattice, and was shaken and relaxed by r²SCAN, with no search for reconstructions. The energies are single points with 16 k-points and 0.15 eV of smearing, extrapolated to none, each with a search for lower electronic states, which tries other magnetic orders in r²SCAN only. PBEsol and RPBE use r²SCAN's structures, scaled evenly to their own mean volume of the two leads."}, "checks_and_errors": {"resistance": "This method missed its lab check. On sharp joins of 27 pairs of elemental metals, the main method differed from the resistances measured in cold, mostly sputtered multilayers by a factor of 1.8 on average, with 16 too high, and several off by over threefold. A magnet counted by a quarter of the sum of its two spins' resistances. Without the 4 pairs that mix most in those samples the mean factor was 1.6. Where two pairs' measurements differ by over 75%, it ordered them rightly 83% of the time. Through a layer of h-BN it was many orders of magnitude under the one measurement, whose transferred sheet may not have been in clean contact. We found no usable measurement for a conducting liner, a residue or a compound's join. As a second code, SIESTA with TBtrans repeated 88 of our smaller junctions in PBEsol, on the same structures and by the same formula. Of those, 53 had a liner or residue, and 81 were drawn at random. It gave no result on 2 more. It hadn't finished 2 more. Our DFT code's whole resistance differed from SIESTA's by a median 1.9%, and by at most 17%.", "adhesion": "Works of adhesion missed our lab check, on 12 similar pairs, nearly all with Cu. Clean cells at 0 K differed from the measurements, most of which were made hot, by 99% of their size on average (10 too high).", "our_tests_of_these_stacks": "In 12 stacks, longer leads with refined k-points moved the resistance by under 4%, but by 9% through graphene. In eight, denser k-points moved the work by under 1%. Relaxing 4 Å more of each lead moved the work by up to 3%, and the resistance by up to 4% in six joins and by 5, 9 and 21% through three crystalline films. In 11 such stacks drawn at random, a search of twice the effort from another seed found a form over 0.01 J/m² lower once, by 0.08 J/m². The match matters more: Mo(001) | TiN(001) | Mo(001) had about three times the resistance and twice the adhesion with Mo[100] along TiN[110], atom for atom, as with their cube axes aligned, at 8:9 cells. ", "limits": "The film has no vacancies or grain boundaries, and its atoms are at rest, so it lacks a real film's own resistivity, and its resistance needn't rise with its thickness. A real liner is often amorphous, off its formula or oxidised. A small repeat has no widely spaced misfit dislocations, and fixes the crystals' orientation and strain. The given work keeps TaN's Ta face ideal, both in the stack and bare, though the bare face is only a local minimum. "}, "layers_in_r²SCAN": {"lower Al3Sc": {"crystal": "L12", "surface_cells": 4, "principal_strains_in_the_plane_percent": [-1.0, -1.0], "strain_along_the_normal_percent": 0.4}, "TaN": {"crystal": "rock salt", "surface_cells": 13, "principal_strains_in_the_plane_percent": [2.1, 2.1], "height_from_its_lowest_atom_to_its_highest_A": 7.74, "mean_and_largest_distance_of_an_atom_from_its_crystal's_site_A": [0.17, 0.34], "least_angle_between_its_closest_rows_of_metal_atoms_and_those_of_the_crystal_below_deg": 14}, "upper Al3Sc": {"crystal": "L12", "surface_cells": 4, "principal_strains_in_the_plane_percent": [-1.0, -1.0], "strain_along_the_normal_percent": 0.4, "least_angle_between_its_closest_rows_of_metal_atoms_and_those_of_the_crystal_below_deg": 14, "orientation": "the lower lead's, turned by 180° about the normal"}, "atoms_added_to_the_lower_and_the_upper_lead's_perfect_face": [0, 0]}, "resistance": {"by_method": {"r²SCAN": {"specific_resistance_fOhm_m2": 3.77, "conductance_per_fOhm_m2": 0.1775, "perfect_crystal's_ballistic_conductance_per_fOhm_m2": 0.537, "percent_of_channels_reflected": 67.0, "change_in_the_resistance_on_every_other_k_point_percent": 1.8}, "PBEsol": {"specific_resistance_fOhm_m2": 3.73, "conductance_per_fOhm_m2": 0.1788, "perfect_crystal's_ballistic_conductance_per_fOhm_m2": 0.537, "percent_of_channels_reflected": 66.7, "change_in_the_resistance_on_every_other_k_point_percent": 0.9}, "LAK": {"specific_resistance_fOhm_m2": 3.71, "conductance_per_fOhm_m2": 0.1798, "perfect_crystal's_ballistic_conductance_per_fOhm_m2": 0.54, "percent_of_channels_reflected": 66.7, "change_in_the_resistance_on_every_other_k_point_percent": 2.1}}, "range_across_methods_as_percent_of_their_mean": 1.6, "what_it_adds_to_a_via_of_10_by_10_nm_in_r²SCAN_ohm": 37.7}, "adhesion": {"TaN | upper Al3Sc": {"work_of_adhesion_J_m2": {"r²SCAN": 3.56, "PBEsol": 3.72, "RPBE": 3.07}, "work_functions_of_the_parted_faces_in_r²SCAN_eV": {"lower half": 4.91, "upper half": 4.33}}}, "other_low_forms": [{"upper_lead's_orientation": "turned by 180° about the normal from the given form's", "r²SCAN_energy_over_the_given_form_J_m2": 0.007, "r²SCAN_specific_resistance_fOhm_m2": 3.51}], "with_copper_for_comparison": {"Cu(111) | 7 atomic planes of Ta-terminated rock-salt TaN(111) | Cu(111)": {"specific_resistance_fOhm_m2": {"r²SCAN": 2.15, "PBEsol": 2.08, "LAK": 2.22}, "least_work_of_adhesion_J_m2": {"r²SCAN": 4.02, "PBEsol": 4.27, "RPBE": 3.26}, "notes": ["These values are for the TaN's ideal Ta face. The lowest form that we found with N moved out from beneath such a face (2 N at the lower face and 2 N at the upper face, where each plane has 9 sites) is 0.63 J/m² lower in r²SCAN (8% of the two interfaces' summed works). Its resistance in fΩ m² is 3.26 in r²SCAN, 3.02 in PBEsol and 3.39 in LAK. Parting that form where it has such N takes 3.08 and 3.06 J/m² in r²SCAN, counted to bare TaN that keeps the moved N, and not to the ideal bare face, which mostly lies higher. That form also has the other twin and another number of atoms at a conductor's face."]}}, "bonds_and_charges_in_r²SCAN": {"lower Al3Sc | TaN": {"spacing_of_the_two_first_layers_A": 2.4, "their_ranges_of_heights_A": [0.61, 0.34], "pairs_of_the_two_materials": {"Al-N": {"shortest_A": 3.56}, "Al-Ta": {"shortest_A": 2.64, "within_3.19_A": {"per_nm2": 22.9, "mean_A": 2.85}}, "Sc-N": {"shortest_A": 3.79}, "Sc-Ta": {"shortest_A": 2.85, "within_3.48_A": {"per_nm2": 8.8, "mean_A": 3.1}}}, "atoms_at_the_interface": {"lower Al3Sc": {"Al": {"atoms": 12}, "Sc": {"atoms": 4}}, "TaN": {"Ta": {"atoms": 13}}}}, "TaN | upper Al3Sc": {"spacing_of_the_two_first_layers_A": 2.41, "their_ranges_of_heights_A": [0.29, 0.58], "pairs_of_the_two_materials": {"N-Al": {"shortest_A": 3.53}, "N-Sc": {"shortest_A": 3.78}, "Ta-Al": {"shortest_A": 2.66, "within_3.19_A": {"per_nm2": 20.3, "mean_A": 2.83}}, "Ta-Sc": {"shortest_A": 2.86, "within_3.48_A": {"per_nm2": 10.6, "mean_A": 3.16}}}, "atoms_at_the_interface": {"TaN": {"Ta": {"atoms": 13}}, "upper Al3Sc": {"Sc": {"atoms": 4}, "Al": {"atoms": 12}}}}, "the leads' deeper relaxed planes": {"lower Al3Sc": {"Al": {"atoms": 24}, "Sc": {"atoms": 8}}, "upper Al3Sc": {"Sc": {"atoms": 8}, "Al": {"atoms": 24}}}}, "notes": ["These values are for the TaN's ideal Ta face. The lowest form that we found with N moved out from beneath such a face (6 N at the lower face and 5 N at the upper face, where each plane has 13 sites) is 1.29 J/m² lower in r²SCAN (18% of the two interfaces' summed works). Its resistance in fΩ m² is 4.12 in r²SCAN, 4.04 in PBEsol and 4.09 in LAK. Parting that form where it has such N takes 2.54 and 2.71 J/m² in r²SCAN, counted to bare TaN that keeps the moved N, and not to the ideal bare face, which mostly lies higher."], "structure": {"about": "The relaxed slab. Its first 32 atoms and its next 32 are perfect crystal, which the lower and the upper lead continue.", "cell_A": [[11.4422, 0.0, 0.0], [-5.7211, 9.9092, 0.0], [0.0, 0.0, 45.0]], "atoms_A": [["Al", -1.43, 9.083, 8.868], ["Al", 1.43, 4.129, 8.868], ["Al", 4.291, 9.083, 8.868], ["Al", 7.151, 4.129, 8.868], ["Al", 2.861, 6.606, 8.868], ["Al", 5.721, 1.652, 8.868], ["Al", -2.861, 6.606, 8.868], ["Al", 0.0, 1.652, 8.868], ["Al", 1.43, 9.083, 8.868], ["Al", 4.291, 4.129, 8.868], ["Al", -4.291, 9.083, 8.868], ["Al", -1.43, 4.129, 8.868], ["Sc", 0.0, 6.606, 8.868], ["Sc", 2.861, 1.652, 8.868], ["Sc", 5.721, 6.606, 8.868], ["Sc", 8.582, 1.652, 8.868], ["Al", 1.43, 0.826, 6.5], ["Al", -1.43, 5.78, 6.5], ["Al", 7.151, 0.826, 6.5], ["Al", 4.291, 5.78, 6.5], ["Al", 0.0, 8.258, 6.5], ["Al", 2.861, 3.303, 6.5], ["Al", 5.721, 8.258, 6.5], ["Al", 8.582, 3.303, 6.5], ["Al", 4.291, 0.826, 6.5], ["Al", 1.43, 5.78, 6.5], ["Al", 10.012, 0.826, 6.5], ["Al", 7.151, 5.78, 6.5], ["Sc", -2.861, 8.258, 6.5], ["Sc", 0.0, 3.303, 6.5], ["Sc", 2.861, 8.258, 6.5], ["Sc", 5.721, 3.303, 6.5], ["Sc", -3.555, 8.358, 35.444], ["Sc", -0.695, 3.404, 35.444], ["Sc", 2.166, 8.358, 35.444], ["Sc", 5.026, 3.404, 35.444], ["Al", 6.457, 5.881, 35.444], ["Al", 9.317, 0.926, 35.444], ["Al", 0.735, 5.881, 35.444], ["Al", 3.596, 0.926, 35.444], ["Al", 5.026, 8.358, 35.444], ["Al", 7.887, 3.404, 35.444], ["Al", -0.695, 8.358, 35.444], ["Al", 2.166, 3.404, 35.444], ["Al", -2.125, 5.881, 35.444], ["Al", 0.735, 0.926, 35.444], ["Al", 3.596, 5.881, 35.444], ["Al", 6.457, 0.926, 35.444], ["Sc", 10.747, 0.1, 37.813], ["Sc", 7.887, 5.055, 37.813], ["Sc", 5.026, 0.1, 37.813], ["Sc", 2.166, 5.055, 37.813], ["Al", 3.596, 7.532, 37.813], ["Al", 6.457, 2.578, 37.813], ["Al", -2.125, 7.532, 37.813], ["Al", 0.735, 2.578, 37.813], ["Al", 7.887, 0.1, 37.813], ["Al", 5.026, 5.055, 37.813], ["Al", 2.166, 0.1, 37.813], ["Al", -0.695, 5.055, 37.813], ["Al", 6.457, 7.532, 37.813], ["Al", 9.317, 2.578, 37.813], ["Al", 0.735, 7.532, 37.813], ["Al", 3.596, 2.578, 37.813], ["Al", 7.345, 4.211, 16.089], ["Al", 4.376, 8.964, 15.945], ["Al", 1.198, 4.059, 16.247], ["Al", -1.528, 9.262, 16.134], ["Al", -0.201, 1.497, 16.175], ["Al", -2.761, 6.912, 16.086], ["Al", 5.604, 1.651, 16.173], ["Al", 2.976, 6.563, 16.246], ["Al", -1.459, 4.147, 16.207], ["Al", -4.329, 9.131, 15.633], ["Al", 4.255, 4.157, 16.039], ["Al", 1.596, 9.007, 16.244], ["Sc", 8.461, 1.593, 15.914], ["Sc", 5.891, 6.58, 15.896], ["Sc", 2.664, 1.727, 15.938], ["Sc", 0.056, 6.684, 16.009], ["Al", 4.306, 5.768, 13.657], ["Al", 7.131, 0.81, 13.602], ["Al", -1.429, 5.785, 13.697], ["Al", 1.423, 0.839, 13.535], ["Al", 8.586, 3.318, 13.643], ["Al", 5.725, 8.228, 13.54], ["Al", 2.846, 3.298, 13.618], ["Al", 0.02, 8.287, 13.67], ["Al", 7.193, 5.777, 13.578], ["Al", 10.012, 0.803, 13.617], ["Al", 1.435, 5.76, 13.692], ["Al", 4.293, 0.843, 13.66], ["Sc", 5.74, 3.306, 13.71], ["Sc", 2.847, 8.239, 13.669], ["Sc", -0.009, 3.292, 13.707], ["Sc", -2.817, 8.261, 13.536], ["Al", 1.425, 7.425, 11.266], ["Al", 4.292, 2.486, 11.267], ["Al", -4.286, 7.428, 11.21], ["Al", -1.429, 2.48, 11.258], ["Al", 5.728, 4.949, 11.268], ["Al", 8.576, 0.003, 11.245], ["Al", 0.006, 4.96, 11.274], ["Al", 2.862, 0.016, 11.224], ["Al", 4.278, 7.433, 11.235], ["Al", 7.152, 2.477, 11.264], ["Al", -1.404, 7.424, 11.236], ["Al", 1.421, 2.495, 11.231], ["Sc", 2.862, 4.959, 11.288], ["Sc", 5.716, -0.003, 11.277], ["Sc", -2.841, 4.957, 11.273], ["Sc", -0.007, 0.002, 11.238], ["Ta", 8.941, 2.93, 18.466], ["Ta", 0.74, 2.171, 18.617], ["Ta", 3.825, 1.208, 18.493], ["Ta", 6.785, 0.604, 18.477], ["Ta", 9.775, 0.044, 18.413], ["Ta", -4.266, 8.995, 18.277], ["Ta", -1.178, 8.066, 18.524], ["Ta", 1.782, 7.426, 18.607], ["Ta", 4.794, 6.689, 18.533], ["Ta", 7.883, 5.882, 18.385], ["Ta", -0.274, 5.103, 18.554], ["Ta", 2.835, 4.402, 18.366], ["Ta", 5.879, 3.595, 18.298], ["N", 8.416, 1.114, 19.786], ["N", 0.159, 0.162, 19.641], ["N", -2.596, 9.343, 19.684], ["N", 0.597, 8.733, 19.76], ["N", 3.708, 8.162, 19.575], ["N", 6.748, 7.307, 19.611], ["N", -1.819, 6.339, 19.588], ["N", 1.482, 5.567, 19.73], ["N", 4.512, 4.761, 19.689], ["N", 7.576, 4.053, 19.742], ["N", -0.792, 3.429, 19.783], ["N", 2.62, 2.659, 19.609], ["N", 5.49, 1.969, 19.714], ["Ta", 7.049, 2.29, 21.127], ["Ta", 10.31, 1.565, 20.716], ["Ta", 1.889, 0.892, 20.765], ["Ta", 4.968, 0.076, 20.767], ["Ta", 2.44, 9.081, 21.019], ["Ta", 5.391, 8.368, 21.003], ["Ta", -2.968, 7.58, 21.013], ["Ta", -0.002, 6.849, 20.877], ["Ta", 3.235, 6.24, 20.828], ["Ta", 6.252, 5.451, 20.695], ["Ta", -2.087, 4.771, 21.013], ["Ta", 1.13, 3.743, 20.87], ["Ta", 4.102, 3.028, 21.094], ["N", 6.711, 0.36, 22.213], ["N", 4.157, 9.898, 22.137], ["N", -4.177, 9.07, 22.094], ["N", -1.144, 8.265, 22.169], ["N", 1.73, 7.339, 22.174], ["N", 4.9, 6.419, 22.176], ["N", 7.795, 5.745, 22.194], ["N", -0.18, 5.027, 22.16], ["N", 2.756, 4.539, 22.134], ["N", 5.837, 3.812, 22.125], ["N", 8.976, 2.834, 22.124], ["N", 0.529, 2.029, 22.192], ["N", 3.643, 1.087, 22.175], ["Ta", 5.445, 1.834, 23.309], ["Ta", 8.449, 1.13, 23.458], ["Ta", 0.197, 0.148, 23.488], ["Ta", -2.518, 9.335, 23.575], ["Ta", 0.525, 8.624, 23.62], ["Ta", 3.675, 7.94, 23.184], ["Ta", 6.593, 7.228, 23.252], ["Ta", -1.773, 6.343, 23.181], ["Ta", 1.45, 5.671, 23.56], ["Ta", 4.466, 4.749, 23.557], ["Ta", 7.512, 3.987, 23.496], ["Ta", -0.83, 3.357, 23.487], ["Ta", 2.482, 2.604, 23.257], ["N", 4.94, 0.113, 24.719], ["N", 2.376, 9.107, 24.582], ["N", 5.261, 8.274, 24.624], ["N", -3.107, 7.501, 24.59], ["N", -0.1, 6.819, 24.609], ["N", 3.3, 6.233, 24.58], ["N", 6.241, 5.463, 24.595], ["N", -2.168, 4.703, 24.609], ["N", 1.066, 3.791, 24.566], ["N", 4.132, 2.829, 24.719], ["N", 7.026, 2.051, 24.805], ["N", 10.311, 1.455, 24.567], ["N", 1.937, 0.905, 24.577], ["Ta", 3.544, 1.241, 26.017], ["Ta", 6.745, 0.287, 25.979], ["Ta", 4.01, 9.603, 25.803], ["Ta", -4.426, 8.981, 25.756], ["Ta", -1.368, 8.075, 25.817], ["Ta", 1.83, 7.215, 25.808], ["Ta", 4.944, 6.623, 26.012], ["Ta", 7.984, 5.878, 25.903], ["Ta", -0.358, 5.048, 25.809], ["Ta", 2.856, 4.298, 25.751], ["Ta", 5.969, 3.581, 25.767], ["Ta", 8.978, 2.772, 25.722], ["Ta", 0.515, 2.111, 25.805], ["Sc", 4.856, 3.363, 28.389], ["Sc", 2.275, 8.471, 28.361], ["Sc", -0.732, 3.393, 28.323], ["Sc", -3.429, 8.269, 28.341], ["Al", 3.604, 0.862, 28.652], ["Al", 0.854, 5.899, 28.131], ["Al", 9.143, 1.076, 28.085], ["Al", 6.367, 5.843, 28.235], ["Al", 2.069, 3.181, 28.089], ["Al", -0.531, 8.578, 28.306], ["Al", 7.754, 3.512, 28.069], ["Al", 5.115, 8.379, 28.15], ["Al", 6.398, 1.015, 28.534], ["Al", 3.505, 5.864, 28.181], ["Al", 0.776, 0.771, 28.13], ["Al", -1.851, 6.016, 28.101], ["Sc", 2.161, 5.024, 30.608], ["Sc", 5.041, 0.088, 30.836], ["Sc", 7.911, 5.065, 30.597], ["Sc", 10.732, 0.102, 30.606], ["Al", 0.741, 2.547, 30.66], ["Al", -2.086, 7.513, 30.697], ["Al", 6.444, 2.605, 30.719], ["Al", 3.606, 7.53, 30.658], ["Al", -0.678, 5.065, 30.652], ["Al", 2.151, 0.056, 30.74], ["Al", 5.014, 5.038, 30.665], ["Al", 7.896, 0.12, 30.724], ["Al", 3.573, 2.563, 30.763], ["Al", 0.75, 7.524, 30.653], ["Al", 9.3, 2.579, 30.659], ["Al", 6.471, 7.523, 30.638], ["Sc", -0.683, 6.706, 33.034], ["Sc", 2.154, 1.749, 33.066], ["Sc", 5.029, 6.704, 33.023], ["Sc", 7.893, 1.762, 33.048], ["Al", -2.117, 4.233, 33.044], ["Al", -4.999, 9.182, 33.066], ["Al", 3.586, 4.24, 33.068], ["Al", 0.762, 9.172, 33.097], ["Al", -3.551, 6.703, 33.041], ["Al", -0.697, 1.757, 33.044], ["Al", 2.172, 6.703, 33.049], ["Al", 5.027, 1.775, 33.099], ["Al", 0.729, 4.225, 33.045], ["Al", -2.14, 9.171, 33.102], ["Al", 6.469, 4.246, 33.061], ["Al", 3.606, 9.183, 33.055]]}, "forms_with_N_moved_into_an_interface": {"method": "A separate search moved N from the plane just beneath either Ta face into the interface, and left vacancies. An N counts as moved if it ends beyond the outer Ta plane's mean height. In 225 relaxations, the learned potentials PET-MAD-XS and PET-MAD varied how many moved, their places and the crystals' translation. r²SCAN relaxed their lowest form for 5 counts of moved N. The share between the two faces is the potentials' choice, and an energy covers both. N wasn't taken from deeper planes or dissolved in a neighbour, so a lower form may well exist, and no barrier was calculated. The single points, transmissions and partings are made as for the given form, and the last two only where this one is lower.", "r²SCAN_energy_over_the_lowest_ideal_form_on_the_relaxations'_k_points_J_m2": {"0 N at the lower face and 1 at the upper": -0.15, "6 N at the lower face and 4 at the upper": -0.98, "6 N at the lower face and 5 at the upper": -1.29, "6 N at the lower face and 6 at the upper": -1.24, "7 N at the lower face and 6 at the upper": -1.01}, "the_lowest": {"form": "At lower Al3Sc | TaN, 6 N, for a plane's 13, lie 0.8 to 1.2 Å beyond the mean height of the TaN's outer Ta plane, and 1.9 to 2.0 Å from the nearest atom (Al or Sc) of the other material. At TaN | upper Al3Sc, 5 N, for a plane's 13, lie 0.7 to 1.2 Å beyond the mean height of the TaN's outer Ta plane, and 1.9 to 2.0 Å from the nearest atom (Al or Sc) of the other material.", "single_point_energy_over_the_given_form_J_m2": {"r²SCAN": -1.29, "PBEsol": -1.07, "RPBE": -1.19}, "specific_resistance_fOhm_m2": {"r²SCAN": 4.12, "PBEsol": 4.04, "LAK": 4.09}, "work_of_adhesion_with_the_moved_N_left_on_the_TaN_J_m2": {"lower Al3Sc | TaN": {"r²SCAN": 2.54, "PBEsol": 2.78, "RPBE": 1.99}, "TaN | upper Al3Sc": {"r²SCAN": 2.71, "PBEsol": 2.94, "RPBE": 2.18}}, "notes": ["Its work is counted to a bare face that keeps that N, whereas the given form's is counted to the ideal one. So it can be the smaller though this stack is lower, and a cut that takes the N from the TaN wasn't tried.", "The TaN's distortion and the other material's face can change too, so the changes in energy and resistance needn't be the moved N's alone."], "structure": {"about": "The relaxed slab. Its first 32 atoms and its next 32 are perfect crystal, which the lower and the upper lead continue.", "cell_A": [[11.4422, 0.0, 0.0], [-5.7211, 9.9092, 0.0], [0.0, 0.0, 45.0]], "atoms_A": [["Al", -1.43, 9.083, 8.868], ["Al", 1.43, 4.129, 8.868], ["Al", 4.291, 9.083, 8.868], ["Al", 7.151, 4.129, 8.868], ["Al", 2.861, 6.606, 8.868], ["Al", 5.721, 1.652, 8.868], ["Al", -2.861, 6.606, 8.868], ["Al", 0.0, 1.652, 8.868], ["Al", 1.43, 9.083, 8.868], ["Al", 4.291, 4.129, 8.868], ["Al", -4.291, 9.083, 8.868], ["Al", -1.43, 4.129, 8.868], ["Sc", 0.0, 6.606, 8.868], ["Sc", 2.861, 1.652, 8.868], ["Sc", 5.721, 6.606, 8.868], ["Sc", 8.582, 1.652, 8.868], ["Al", 1.43, 0.826, 6.5], ["Al", -1.43, 5.78, 6.5], ["Al", 7.151, 0.826, 6.5], ["Al", 4.291, 5.78, 6.5], ["Al", 0.0, 8.258, 6.5], ["Al", 2.861, 3.303, 6.5], ["Al", 5.721, 8.258, 6.5], ["Al", 8.582, 3.303, 6.5], ["Al", 4.291, 0.826, 6.5], ["Al", 1.43, 5.78, 6.5], ["Al", 10.012, 0.826, 6.5], ["Al", 7.151, 5.78, 6.5], ["Sc", -2.861, 8.258, 6.5], ["Sc", 0.0, 3.303, 6.5], ["Sc", 2.861, 8.258, 6.5], ["Sc", 5.721, 3.303, 6.5], ["Sc", 3.002, 2.478, 35.612], ["Sc", 0.142, 7.432, 35.612], ["Sc", 8.723, 2.478, 35.612], ["Sc", 5.863, 7.432, 35.612], ["Al", 1.572, 0.0, 35.612], ["Al", -1.289, 4.955, 35.612], ["Al", 7.293, 0.0, 35.612], ["Al", 4.433, 4.955, 35.612], ["Al", 0.142, 2.478, 35.612], ["Al", -2.719, 7.432, 35.612], ["Al", 5.863, 2.478, 35.612], ["Al", 3.002, 7.432, 35.612], ["Al", 4.433, 0.0, 35.612], ["Al", 1.572, 4.955, 35.612], ["Al", 10.154, 0.0, 35.612], ["Al", 7.293, 4.955, 35.612], ["Sc", 0.142, 4.129, 37.98], ["Sc", -2.719, 9.084, 37.98], ["Sc", 5.863, 4.129, 37.98], ["Sc", 3.002, 9.084, 37.98], ["Al", 10.154, 1.652, 37.98], ["Al", 7.293, 6.607, 37.98], ["Al", 4.433, 1.652, 37.98], ["Al", 1.572, 6.607, 37.98], ["Al", 8.723, 4.129, 37.98], ["Al", 5.863, 9.084, 37.98], ["Al", 3.002, 4.129, 37.98], ["Al", 0.142, 9.084, 37.98], ["Al", 1.572, 1.652, 37.98], ["Al", -1.289, 6.607, 37.98], ["Al", 7.293, 1.652, 37.98], ["Al", 4.433, 6.607, 37.98], ["Al", 7.054, 4.291, 15.834], ["Al", 4.176, 9.172, 16.307], ["Al", 1.322, 3.994, 16.195], ["Al", -1.154, 9.118, 16.247], ["Al", 0.15, 1.655, 16.213], ["Al", -2.916, 6.759, 16.217], ["Al", 5.894, 1.613, 15.805], ["Al", 2.792, 6.303, 16.237], ["Al", -1.626, 4.314, 16.249], ["Al", -4.356, 9.009, 16.093], ["Al", 4.214, 3.965, 15.837], ["Al", 1.552, 9.018, 16.196], ["Sc", 8.614, 1.846, 15.945], ["Sc", 5.508, 6.614, 16.037], ["Sc", 3.035, 1.466, 15.94], ["Sc", 0.006, 6.582, 15.843], ["Al", 4.277, 5.776, 13.617], ["Al", 7.203, 0.816, 13.606], ["Al", -1.464, 5.79, 13.598], ["Al", 1.431, 0.809, 13.649], ["Al", 8.576, 3.345, 13.574], ["Al", 5.709, 8.261, 13.65], ["Al", 2.821, 3.262, 13.635], ["Al", 0.035, 8.278, 13.602], ["Al", 7.133, 5.852, 13.655], ["Al", 10.012, 0.813, 13.659], ["Al", 1.432, 5.737, 13.595], ["Al", 4.332, 0.81, 13.551], ["Sc", 5.721, 3.309, 13.551], ["Sc", 2.878, 8.217, 13.705], ["Sc", -0.055, 3.294, 13.733], ["Sc", -2.822, 8.298, 13.709], ["Al", 1.429, 7.418, 11.258], ["Al", 4.28, 2.469, 11.225], ["Al", -4.291, 7.449, 11.259], ["Al", -1.428, 2.479, 11.264], ["Al", 5.719, 4.981, 11.232], ["Al", 2.872, 9.896, 11.252], ["Al", -0.007, 4.959, 11.257], ["Al", 2.862, -0.004, 11.255], ["Al", 4.293, 7.43, 11.264], ["Al", 7.168, 2.476, 11.226], ["Al", -1.416, 7.431, 11.259], ["Al", 1.414, 2.478, 11.258], ["Sc", 2.867, 4.943, 11.27], ["Sc", 5.736, 0.003, 11.25], ["Sc", -2.875, 4.966, 11.26], ["Sc", -0.001, 0.002, 11.296], ["Ta", 5.69, 9.728, 18.57], ["Ta", -2.752, 9.156, 18.569], ["Ta", 0.376, 8.293, 18.619], ["Ta", 3.538, 7.587, 18.573], ["Ta", 6.628, 6.64, 18.647], ["Ta", -1.754, 6.041, 18.625], ["Ta", 1.282, 5.322, 18.628], ["Ta", 4.332, 4.564, 18.53], ["Ta", 7.509, 3.728, 18.532], ["Ta", -0.944, 2.86, 18.597], ["Ta", 2.123, 2.33, 18.536], ["Ta", 5.251, 1.426, 18.51], ["Ta", 8.287, 0.576, 18.528], ["N", 5.272, 8.013, 19.846], ["N", -3.089, 7.323, 19.833], ["N", -0.033, 6.544, 17.821], ["N", 3.075, 5.792, 19.84], ["N", 6.159, 4.945, 17.435], ["N", -2.216, 4.247, 19.797], ["N", 0.806, 3.521, 19.812], ["N", 3.972, 2.787, 17.419], ["N", 6.969, 1.977, 17.409], ["N", 10.129, 1.131, 17.361], ["N", 1.622, 0.561, 17.364], ["N", -0.93, 9.601, 19.795], ["N", 2.174, 8.794, 19.84], ["Ta", 3.978, 9.483, 20.945], ["Ta", -4.382, 8.765, 20.915], ["Ta", -1.223, 7.704, 20.946], ["Ta", 1.61, 6.997, 20.938], ["Ta", 4.931, 6.133, 20.927], ["Ta", 7.749, 5.44, 20.943], ["Ta", -0.44, 4.925, 20.949], ["Ta", 2.699, 3.886, 20.961], ["Ta", 5.73, 3.192, 20.883], ["Ta", 8.786, 2.382, 20.894], ["Ta", 0.317, 1.641, 20.927], ["Ta", 3.38, 1.002, 20.901], ["Ta", 6.602, 0.348, 20.921], ["N", 3.514, 7.562, 22.19], ["N", 6.614, 6.836, 22.207], ["N", -1.816, 6.021, 22.294], ["N", 1.324, 5.213, 22.225], ["N", 4.358, 4.43, 22.248], ["N", 7.433, 3.741, 22.238], ["N", -0.88, 3.014, 22.225], ["N", 2.069, 2.207, 22.227], ["N", 5.221, 1.45, 22.244], ["N", 8.301, 0.578, 22.264], ["N", 5.704, 9.772, 22.307], ["N", -2.65, 9.051, 22.231], ["N", 0.384, 8.393, 22.257], ["Ta", 2.129, 8.612, 23.54], ["Ta", 5.191, 7.839, 23.557], ["Ta", -3.127, 7.24, 23.483], ["Ta", 0.113, 6.568, 23.583], ["Ta", 3.054, 5.746, 23.58], ["Ta", 5.974, 5.071, 23.55], ["Ta", -2.262, 4.053, 23.526], ["Ta", 1.008, 3.527, 23.543], ["Ta", 3.869, 2.666, 23.56], ["Ta", 7.145, 1.965, 23.489], ["Ta", 9.993, 1.266, 23.52], ["Ta", 1.85, 0.498, 23.571], ["Ta", -1.052, 9.726, 23.564], ["N", 1.798, 7.015, 27.036], ["N", 4.753, 6.173, 27.035], ["N", 7.909, 5.482, 24.645], ["N", -0.508, 4.78, 24.647], ["N", 2.567, 4.058, 27.068], ["N", 5.689, 3.181, 24.676], ["N", 8.747, 2.456, 26.632], ["N", 0.357, 1.658, 24.661], ["N", 3.389, 0.913, 27.09], ["N", 6.547, 0.196, 24.659], ["N", 3.962, 9.302, 24.627], ["N", -4.43, 8.522, 24.69], ["N", -1.352, 7.797, 24.682], ["Ta", 0.538, 8.275, 25.857], ["Ta", 3.545, 7.578, 25.939], ["Ta", 6.537, 6.677, 25.912], ["Ta", -1.829, 6.072, 25.946], ["Ta", 1.219, 5.259, 25.945], ["Ta", 4.344, 4.44, 25.925], ["Ta", 7.445, 3.692, 25.84], ["Ta", -0.976, 2.981, 25.841], ["Ta", 2.005, 2.177, 25.968], ["Ta", 5.172, 1.412, 25.947], ["Ta", 8.348, 0.695, 25.841], ["Ta", 5.717, 9.758, 25.967], ["Ta", -2.676, 9.099, 25.899], ["Sc", 5.707, 7.581, 28.509], ["Sc", 8.757, 2.48, 28.61], ["Sc", 0.055, 7.267, 28.492], ["Sc", 3.249, 2.544, 28.551], ["Al", 4.5, 5.111, 28.652], ["Al", 7.131, 0.063, 28.271], ["Al", -1.063, 4.766, 28.221], ["Al", 1.64, 0.112, 28.222], ["Al", 2.83, 7.402, 28.648], ["Al", 5.975, 2.772, 28.226], ["Al", -2.835, 7.441, 28.2], ["Al", 0.208, 2.351, 28.297], ["Al", 7.415, 5.061, 28.307], ["Al", 4.149, 9.809, 28.22], ["Al", 1.693, 4.841, 28.654], ["Al", -1.243, 9.873, 28.407], ["Sc", 2.976, 9.112, 30.826], ["Sc", 5.899, 4.143, 30.841], ["Sc", -2.727, 9.075, 30.751], ["Sc", 0.137, 4.098, 30.827], ["Al", 1.532, 6.605, 30.913], ["Al", 4.466, 1.646, 30.884], ["Al", 7.307, 6.622, 30.786], ["Al", 10.182, 1.617, 30.846], ["Al", 0.123, 9.064, 30.829], ["Al", 3.029, 4.102, 30.936], ["Al", 5.846, 9.096, 30.877], ["Al", 8.748, 4.167, 30.838], ["Al", 4.44, 6.643, 30.918], ["Al", 7.264, 1.66, 30.834], ["Al", -1.304, 6.585, 30.86], ["Al", 1.586, 1.633, 30.796], ["Sc", 5.866, 0.821, 33.206], ["Sc", 3.002, 5.78, 33.219], ["Sc", 0.15, 0.83, 33.21], ["Sc", -2.725, 5.784, 33.209], ["Al", -1.292, 8.252, 33.213], ["Al", 1.575, 3.295, 33.235], ["Al", 4.433, 8.27, 33.246], ["Al", 7.309, 3.304, 33.231], ["Al", 3.008, 0.828, 33.213], ["Al", 0.133, 5.78, 33.241], ["Al", 8.722, 0.841, 33.23], ["Al", 5.871, 5.794, 33.232], ["Al", 1.561, 8.259, 33.23], ["Al", 4.446, 3.3, 33.257], ["Al", -4.15, 8.261, 33.212], ["Al", -1.294, 3.296, 33.23]]}}}, "run_times": ["r²SCAN relaxation of a bulk crystal, in our DFT code (4 atoms): 11 s on 16 vCPUs (AMD EPYC).", "r²SCAN relaxation of a bulk crystal, in our DFT code (2 atoms): 6 s on 8 vCPUs (AMD EPYC).", "r²SCAN relaxation of the bulk crystals on their common plane lattice, in our DFT code (4 atoms): 42 s on 16 vCPUs (AMD EPYC).", "search for the stack's forms with the learned potentials PET-MAD-XS and PET-MAD, 2 runs (251 atoms): 2,291 to 2,875 s each on 16 vCPUs (AMD EPYC, Intel Xeon).", "r²SCAN relaxation of the stack, in our DFT code, 4 runs (251 atoms): 69 to 88 s each on one H200.", "r²SCAN single point, in our DFT code, 4 runs (80 to 251 atoms): 31 to 143 s each on one H200.", "r²SCAN relaxation of one of the parted halves, in our DFT code, 2 runs (80 to 171 atoms): 14 to 28 s each on one H200.", "PBEsol relaxation of a bulk crystal, in our DFT code (4 atoms): 15 s on 16 vCPUs (AMD EPYC).", "PBEsol single point, in our DFT code, 3 runs (80 to 251 atoms): 19 to 80 s each on one H200.", "RPBE relaxation of a bulk crystal, in our DFT code (4 atoms): 18 s on 16 vCPUs (AMD EPYC).", "RPBE single point, in our DFT code, 3 runs (80 to 251 atoms): 16 to 81 s each on one H200.", "r²SCAN transmission in our DFT code, 2 runs (379 atoms): 190 s each on one H200.", "PBEsol transmission in our DFT code (379 atoms): 170 s on one H200.", "LAK transmission in our DFT code (379 atoms): 254 s on one H200.", "search for forms with N moved into an interface with the learned potentials PET-MAD-XS and PET-MAD (251 atoms): 1,206 s on 16 vCPUs (Intel Xeon).", "r²SCAN relaxation of the stack, in our DFT code, 5 runs (251 atoms): 69 to 88 s each on one H100.", "r²SCAN single point, in our DFT code, 3 runs (171 to 251 atoms): 142 to 160 s each on one H100.", "PBEsol single point, in our DFT code, 3 runs (171 to 251 atoms): 67 to 76 s each on one H100.", "RPBE single point, in our DFT code, 3 runs (171 to 251 atoms): 79 to 94 s each on one H100.", "r²SCAN relaxation of one of the parted halves, in our DFT code, 4 runs (80 to 171 atoms): 10 to 35 s each on one H100.", "r²SCAN single point, in our DFT code, 2 runs (80 atoms): 748 to 766 s each on 16 vCPUs (AMD EPYC).", "PBEsol single point, in our DFT code, 2 runs (80 atoms): 246 to 568 s each on 16 vCPUs (AMD EPYC, AMD EPYC 9755).", "RPBE single point, in our DFT code, 2 runs (80 atoms): 240 to 256 s each on 16 vCPUs (AMD EPYC).", "r²SCAN transmission in our DFT code (379 atoms): 206 s on one H100.", "PBEsol transmission in our DFT code (379 atoms): 212 s on one H100.", "LAK transmission in our DFT code (379 atoms): 532 s on one H100."]}